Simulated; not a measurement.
{"formula": "CaZnGe", "space_group": "P6_3/mmc", "property": "surface energy and work function", "of": {"face": "(0 0 0 1)", "termination": "half a plane of Ca, with ZnGe at 2.07 Å beneath it as cut"}, "method": {"name": "r²SCAN on a slab", "program": "dft", "known_error": "In our r²SCAN tests, work functions were 0.2 eV too low on average and up to 0.7 (37 faces of 16 crystals), and five elements' mean surface energies within 21% of measurement; compounds' are untested."}, "notes": ["The surface stress is rough: in our test on one face of a metal, it went from 0.8 to 1.9 N/m with the mesh and the thickness.", "The cut leaves half of one plane on each side, and a face that ends in a whole plane can have very different values.", "The cut breaks 19.1 Ca–Ge (3.21 Å) and 19.1 Ca–Zn (3.21 Å) bonds per nm², for the two new faces together.", "The slab is bare and stoichiometric. A learned potential (PET-OMat) chose its cut and starting positions, from which r²SCAN relaxed it. A reconstruction may have been missed, and no other thickness was tried."], "caution": "The crystal's structure or ground state is in some doubt; see the notes after the results.", "structure": {"cell": {"a": 4.256, "c": 8.267}, "sites": [["Ca", "2a", 0, 0, 0], ["Zn", "2c", "1/3", "2/3", 0.25], ["Ge", "2d", "1/3", "2/3", 0.75]], "relaxed_in": "r²SCAN", "starting_structure": "a calculated one from the Materials Project", "slab": {"atoms": 24, "thickness_A": 16.5, "surface_cell": {"a": 4.26, "b": 7.37, "gamma": 90.0}}}, "values": {"surface_energy_J_per_m2": 0.97, "work_function_eV": 1.59, "tensile_surface_stress_averaged_over_directions_N_per_m": -0.5, "outer_atoms_move_out_from_slab_middle_A": {"Ca": -0.42}}, "ground_state": {"method": "r²SCAN", "program": "dft", "energy_above_hull_meV_per_atom": 0, "magnetic_order": "none"}, "notes_on_the_results": {"notes": ["Another cut of this face gives 1.29 J/m², as the mean of its two sides.", "The remaining notes are on the crystal's structure and ground state.", "Learned potentials relaxed some other structures of this formula and put them higher, and DFT didn't calculate them, so one may still be lower."]}, "run_times": {"this_property": ["The learned potential PET-OMat, first guess at the structure, which DFT may not use (6 atoms): 10 s on 4 vCPUs (AMD EPYC).", "The learned potential PET-OMat, screening and relaxations of candidate slabs, 3 runs (at most 112 atoms): from 30 s (1 face) to 7.0 min (13 faces) on 16 vCPUs (AMD EPYC), summing to 8.8 min.", "r²SCAN relaxation in a fixed cell, 5 runs (cell with vacuum): from 17 s (12 atoms, 81 k-points, 6 steps) to 68 s (24 atoms, 45 k-points, 7 steps) on 16 vCPUs (AMD EPYC), summing to 4.1 min.", "r²SCAN single point, 5 runs: from 20 s (12 atoms, 832 k-points) to 55 s (24 atoms, 91 k-points, cell with vacuum) on 16 vCPUs (AMD EPYC), summing to 3.2 min.", "r²SCAN single point, 4 runs: from 16 s (6 atoms, 1,352 k-points) to 70 s (6 atoms, 1,560 k-points) on 4 vCPUs (AMD EPYC), summing to 3.0 min.", "Together these used 4.5 vCPU-hours.", "These runs were for 5 cuts of its faces together."]}}